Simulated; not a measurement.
{"series": "Selective deposition: TiI₄ [titanium tetraiodide], after SiMe₃(NMe₂) [(dimethylamino)trimethylsilane], on two surfaces. The first is each member in turn, and the second is amorphous SiO₂ with 4.1 OH per nm²", "what_changes": "the first surface", "about": "These values are gathered from the members' own records, and the series may have further members that aren't given here. A pair of members is compared in the methods that have both. The methods disagree on it if two put it in opposite orders, each by more than any stated margin, and it's otherwise too close to tell if one is within that margin. Signs are counted likewise. A percentage is null where the mean size is within the margin. Agreement between methods doesn't show that they're right.", "quantities": [{"quantity": "the inhibitor's binding energy on the first clean surface less that on the second, in eV, which is negative where the first binds it more strongly", "methods_and_checks": ["Plane-wave PAW DFT, on periodic slabs. Learned potentials quenched any glass and proposed the poses and paths, and r²SCAN+rVV10 refined the lowest, so it gives the structures, bond lengths and charges. The other functionals' energies are single points on those structures, with hybrids only where the slab has a gap. A lower pose or path may exist, and only a few sorts of first reaction were searched. This method's transition states missed our check against measurements: r²SCAN+rVV10 put 18 of 19, mostly of small molecules on silicon and metals, lower against the gas than experiments do, and was off by 0.38 eV on average (76% of their mean size, or 3.7 decades in a rate at 250 °C), and rev-vdW-DF2 by 0.30 eV (59%). A second check judged r²SCAN+rVV10's mean errors by pass marks that we fixed beforehand. Its measurements are mostly of small molecules, and its desorptions mostly of weakly bound ones, near 200 K. The 55 free-energy barriers to desorption from metals were 22% off, mostly too high, which passes, but is no better than guessing one value for all (rev-vdW-DF2 was 30% off, mostly too low, and misses). Without Au and Ag r²SCAN+rVV10's error is 32%, which would miss. The 31 on bare oxides and graphite were 18% off, which passes (rev-vdW-DF2 was 29% off, and misses). The 20 prefactors of desorption were 1.5 decades off, mostly too high, which only just passes, but is no better than guessing one value for all. The 16 free-energy barriers to a first reaction on metals were 26% off, mostly too low, which misses (rev-vdW-DF2 was 26% off, mostly too low, and misses). The 14 free-energy barriers to a layer's decomposition on metals were 51% off, mostly too high, which misses, and is no better than guessing one value for all (rev-vdW-DF2 was 50% off, and misses). The worst was four times too high, in a perfect layer that left its fragments no free site, and 3 more layers gave no value. The 10 chances that a precursor reacts at a collision were 4.2 decades off, too high in 8, which misses, and is no better than guessing one value for all (rev-vdW-DF2 was 4.0 decades off, too high in 8, and misses). About half of those references are our estimates from the dose that saturates a face, whereas the calculation is for its best site. The 12 chances that H₂ or CH₄ reacts at a collision with a metal were 1.6 decades off, too high in 12, which passes (rev-vdW-DF2 was 1.0 decades off, too high in 10, and passes). The 43 full layers' densities were 27% off, which misses. On metals the outcome was right for 42 of 43 molecules that react on heating, and 18 of 27 that leave whole, which misses. Another 5 of its slowest cases hadn't ended. No rate was checked for a precursor of Mo, Ru or Hf, on a native oxide, or for any precursor on a layer. These are calculated steps on ideal slabs, and no forecast of whether or where a film grows, even where the methods agree. A rule that we built on such steps called 22 of 50 published cases of selective deposition rightly (44%), where always saying “no selectivity” gets 25."], "members": [{"member": "Si(100)-(2×1), with one H on each dimer atom", "note": "Our H-terminated Si(100) is taken to keep all its H, but a dimer's loss of H₂ costs only 2.2 eV on average in r²SCAN+rVV10. So a hot face has some bare dimers, whose reactions are left out, and can outweigh those that are given.", "r²SCAN+rVV10": 0.64, "rev-vdW-DF2": 0.61, "optB88-vdW": 0.69, "HSE06-D3(BJ)": 0.63, "ωB97M-V": 0.53}, {"member": "bare Cu(111)", "r²SCAN+rVV10": 0.15, "rev-vdW-DF2": 0.4, "optB88-vdW": 0.49}, {"member": "bare Ru(0001)", "r²SCAN+rVV10": -0.37, "rev-vdW-DF2": -0.04, "optB88-vdW": 0.14}, {"member": "bare TiN(100)", "r²SCAN+rVV10": -0.13, "rev-vdW-DF2": 0.08, "optB88-vdW": 0.14}], "agreement": {"margin": 0.05, "all methods": {"on_each_member's_sign": {"agree": 2, "disagree": 2}, "on_each_pair's_order": {"agree": 5, "disagree": 0, "too_close_to_tell": 1}}, "rev-vdW-DF2 against r²SCAN+rVV10": {"on_each_member's_sign": {"agree": 2, "disagree": 1, "too_close_to_tell": 1}, "on_each_pair's_order": {"agree": 6, "disagree": 0}, "mean_difference": 0.19, "mean_absolute_difference_as_percent_of_the_mean_size": 63.6, "mean_absolute_difference_in_changes_between_members_as_percent_of_their_mean_size": 33.8}, "optB88-vdW against r²SCAN+rVV10": {"on_each_member's_sign": {"agree": 2, "disagree": 2}, "on_each_pair's_order": {"agree": 5, "disagree": 0, "too_close_to_tell": 1}, "mean_difference": 0.292, "mean_absolute_difference_as_percent_of_the_mean_size": 90.7, "mean_absolute_difference_in_changes_between_members_as_percent_of_their_mean_size": 43.8}}}]}